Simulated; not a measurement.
{"series": "Core levels after adsorption of the compounds MF6 on bare TiN(100)", "what_changes": "the central atom M", "about": "These values are gathered from the members' own records, and the series may have further members that aren't given here. A pair of members is compared in the methods that have both. The methods disagree on it if two put it in opposite orders, each by more than any stated margin, and it's otherwise too close to tell if one is within that margin. Signs are counted likewise. A percentage is null where the mean size is within the margin. Agreement between methods doesn't show that they're right.", "quantities": [{"quantity": "shift of the named atom's line from the free molecule's, in eV", "methods_and_checks": ["Plane-wave PAW DFT in VASP 6.6.1, as the difference of total energies with and without a core hole, corrected on a surface for the hole's periodic images. Each functional takes the same structure, which r²SCAN+rVV10 in our DFT code relaxed, mostly from a learned potential's proposal. Each element's binding energies are tied to one measured line, so the functionals' agreement on their size shows little, and it's their changes between members that test them. The runs have a frozen core, and on our test molecules r²SCAN's 2p shifts of Al, Si, P and S were on average 6 to 7% larger than all-electron PySCF's, by up to 0.6 eV, and some metals' were off by as large a share or more. A small shift whose initial- and final-state parts nearly cancel can be off by a larger one. A member with unlike atoms of an element gives the sort that its note names. Unless the quantity names an element, that atom can be of another element from one member to the next, as the one that binds comes first. Outside metals each face has its own zero, its vacuum level, so a change of binding energy between faces includes that of their potentials, and spectra wouldn't show it as it stands. Members can differ in their site and coverage, and their own records have the known errors."], "members": [{"member": "MoF6", "note": "3d5/2 of Mo in MoF6, bonded to 6 F, and to N of the surface; counted from free MoF6's Mo bonded to 6 F; its sort is unchecked against measurements", "r²SCAN": -10.85, "RPBE": -10.25, "PBEsol": -9.93}, {"member": "WF6", "note": "4f7/2 of W in WF6, bonded to 6 F, and to N of the surface; counted from free WF6's W bonded to 6 F; its sort is unchecked against measurements", "r²SCAN": -9.42, "RPBE": -8.85, "PBEsol": -8.58}], "agreement": {"margin": 0.1, "all methods": {"on_each_member's_sign": {"agree": 2, "disagree": 0}, "on_each_pair's_order": {"agree": 1, "disagree": 0}}, "RPBE against r²SCAN": {"on_each_member's_sign": {"agree": 2, "disagree": 0}, "on_each_pair's_order": {"agree": 1, "disagree": 0}, "mean_difference": 0.585, "mean_absolute_difference_as_percent_of_the_mean_size": 5.8, "mean_absolute_difference_in_changes_between_members_as_percent_of_their_mean_size": 2.1}, "PBEsol against r²SCAN": {"on_each_member's_sign": {"agree": 2, "disagree": 0}, "on_each_pair's_order": {"agree": 1, "disagree": 0}, "mean_difference": 0.88, "mean_absolute_difference_as_percent_of_the_mean_size": 8.7, "mean_absolute_difference_in_changes_between_members_as_percent_of_their_mean_size": 5.6}}}, {"quantity": "F 1s binding energy from the Fermi level, in eV", "methods_and_checks": ["Plane-wave PAW DFT in VASP 6.6.1, as the difference of total energies with and without a core hole, corrected on a surface for the hole's periodic images. Each functional takes the same structure, which r²SCAN+rVV10 in our DFT code relaxed, mostly from a learned potential's proposal. Each element's binding energies are tied to one measured line, so the functionals' agreement on their size shows little, and it's their changes between members that test them. The runs have a frozen core, and on our test molecules r²SCAN's 2p shifts of Al, Si, P and S were on average 6 to 7% larger than all-electron PySCF's, by up to 0.6 eV, and some metals' were off by as large a share or more. A small shift whose initial- and final-state parts nearly cancel can be off by a larger one. A member with unlike atoms of an element gives the sort that its note names. Unless the quantity names an element, that atom can be of another element from one member to the next, as the one that binds comes first. Outside metals each face has its own zero, its vacuum level, so a change of binding energy between faces includes that of their potentials, and spectra wouldn't show it as it stands. Members can differ in their site and coverage, and their own records have the known errors."], "members": [{"member": "MoF6", "note": "1s of F in MoF6, bonded to Mo, and to Ti of the surface; its sort is unchecked against measurements", "r²SCAN": 684.42, "RPBE": 684.37, "PBEsol": 684.5}, {"member": "WF6", "note": "1s of F in WF6, bonded to W, and to Ti of the surface; its sort is unchecked against measurements", "r²SCAN": 684.76, "RPBE": 684.72, "PBEsol": 684.83}], "agreement": {"margin": 0.1, "all methods": {"on_each_member's_sign": {"agree": 2, "disagree": 0}, "on_each_pair's_order": {"agree": 1, "disagree": 0}}, "RPBE against r²SCAN": {"on_each_member's_sign": {"agree": 2, "disagree": 0}, "on_each_pair's_order": {"agree": 1, "disagree": 0}, "mean_difference": -0.045, "mean_absolute_difference_as_percent_of_the_mean_size": 0.0, "mean_absolute_difference_in_changes_between_members_as_percent_of_their_mean_size": 2.9}, "PBEsol against r²SCAN": {"on_each_member's_sign": {"agree": 2, "disagree": 0}, "on_each_pair's_order": {"agree": 1, "disagree": 0}, "mean_difference": 0.075, "mean_absolute_difference_as_percent_of_the_mean_size": 0.0, "mean_absolute_difference_in_changes_between_members_as_percent_of_their_mean_size": 2.9}}}, {"quantity": "shift from the substrate's own line, of a surface atom that the species has changed, in eV", "methods_and_checks": ["Plane-wave PAW DFT in VASP 6.6.1, as the difference of total energies with and without a core hole, corrected on a surface for the hole's periodic images. Each functional takes the same structure, which r²SCAN+rVV10 in our DFT code relaxed, mostly from a learned potential's proposal. Each element's binding energies are tied to one measured line, so the functionals' agreement on their size shows little, and it's their changes between members that test them. The runs have a frozen core, and on our test molecules r²SCAN's 2p shifts of Al, Si, P and S were on average 6 to 7% larger than all-electron PySCF's, by up to 0.6 eV, and some metals' were off by as large a share or more. A small shift whose initial- and final-state parts nearly cancel can be off by a larger one. A member with unlike atoms of an element gives the sort that its note names. Unless the quantity names an element, that atom can be of another element from one member to the next, as the one that binds comes first. Outside metals each face has its own zero, its vacuum level, so a change of binding energy between faces includes that of their potentials, and spectra wouldn't show it as it stands. Members can differ in their site and coverage, and their own records have the known errors."], "members": [{"member": "MoF6", "note": "2p3/2 of surface Ti bonded to 5 N, and to F of the species; its sort is unchecked against measurements", "r²SCAN": 0.24, "RPBE": 0.2, "PBEsol": 0.19}, {"member": "WF6", "note": "2p3/2 of surface Ti bonded to 5 N, and to F of the species; the mean of 2 at 0.13 and 2 at 0.37 in r²SCAN; its sort is unchecked against measurements", "r²SCAN": 0.25, "RPBE": 0.2, "PBEsol": 0.19}], "agreement": {"margin": 0.1, "all methods": {"on_each_member's_sign": {"agree": 2, "disagree": 0}, "on_each_pair's_order": {"agree": 0, "disagree": 0, "too_close_to_tell": 1}}, "RPBE against r²SCAN": {"on_each_member's_sign": {"agree": 2, "disagree": 0}, "on_each_pair's_order": {"agree": 0, "disagree": 0, "too_close_to_tell": 1}, "mean_difference": -0.045, "mean_absolute_difference_as_percent_of_the_mean_size": 18.4, "mean_absolute_difference_in_changes_between_members_as_percent_of_their_mean_size": null}, "PBEsol against r²SCAN": {"on_each_member's_sign": {"agree": 2, "disagree": 0}, "on_each_pair's_order": {"agree": 0, "disagree": 0, "too_close_to_tell": 1}, "mean_difference": -0.055, "mean_absolute_difference_as_percent_of_the_mean_size": 22.4, "mean_absolute_difference_in_changes_between_members_as_percent_of_their_mean_size": null}}}]}